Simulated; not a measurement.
{"formula": "IrPt3B2", "space_group": "C2/m", "property": "Mössbauer parameters", "of": {"nucleus": "193Ir"}, "method": {"name": "r²SCAN", "program": "dft", "known_error": "These runs use's own PAW data, which differ from the ground state's."}, "notes": ["Spin–orbit coupling is left out, which can move the gradients at and beside Ir and Pt. In our tests it moved some heavy elements' by next to nothing, and Bi's in Bi₂Se₃ by over half."], "caution": "The crystal's structure or ground state is in some doubt; see the notes after the results.", "structure": {"cell": {"a": 12.35, "b": 3.447, "c": 7.913, "beta": 113.1}, "sites": [["Ir", "4i", 0.07, 0, 0.1859], ["Pt", "4i", 0.1798, 0, 0.5535], ["Pt", "4i", 0.2978, 0, 0.9206], ["Pt", "4i", 0.4379, 0, 0.3027], ["B", "4i", 0.1109, 0, 0.9253], ["B", "4i", 0.3731, 0, 0.6441]], "relaxed_in": "r²SCAN", "starting_structure": "a calculated one from the Alexandria database"}, "values": {"sites": {"Ir": {"isomer_shift_mm_per_s": -0.04, "quadrupole_splitting_mm_per_s": -2.88, "Vzz_1e21_V_per_m2": -18.7, "asymmetry": 0.01, "Vzz_axis": "at 78° to its shortest bond (to B)"}}}, "ground_state": {"method": "r²SCAN", "program": "dft", "energy_above_hull_meV_per_atom": 43, "magnetic_order": "none"}, "notes_on_the_results": {"notes": ["The parameters are for atoms at rest. Velocities are for the γ ray of 73 keV. The splitting has the sign of eQVzz, for the ground level's tabulated quadrupole moment Q of +751 mb (Stone, IAEA, INDC(NDS)-0833, 2021).", "By Löwdin's projections in the DFT code, Ir's d orbitals hold 7.87 electrons, and dxy + dx²−y² − (dxz + dyz)/2 − dz² is −0.05, with z along the axis of Vzz. These counts move charge from anions to cations, so they compare only between sites with like neighbours, and to about 0.03 electron. A positive imbalance makes Vzz more positive, but uneven p orbitals, which aren't counted, often outweigh it.", "The isomer shift is against Ir metal, from the density at the nucleus by a straight line that is fitted to the measured shifts of 7 sites. So few sites make the known error itself unsure, and five of them are complex ions, which we calculated in salts of our own choice.", "The remaining notes are on the crystal's structure and ground state.", "Started from a learned potential's guess instead, DFT relaxes the crystal into another form, with space group C2/m and 13.02 Å³ per atom, which is 21 meV per atom lower, and which the energy above the hull doesn't count."]}, "run_times": {"this_property": ["r²SCAN single point with electric field gradients (12 atoms, 1,323 k-points): 2.0 min on 4 vCPUs (Intel Xeon).", "r²SCAN single point with electric field gradients on a coarser k-mesh as a check (12 atoms, 756 k-points): 2.1 min on 4 vCPUs (Intel Xeon).", "r²SCAN single point (12 atoms, 756 k-points): 28 s on 16 vCPUs (AMD EPYC).", "Together these used 24 vCPU-minutes."]}}